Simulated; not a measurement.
{"series": "The residual resistivity of CuAl2 (θ phase) with Ir on sites of Cu", "what_changes": "their number", "about": "These values are gathered from the members' own records, and the series may have further members that aren't given here. A pair of members is compared in the methods that have both. The methods disagree on it if two put it in opposite orders, each by more than any stated margin, and it's otherwise too close to tell if one is within that margin. Signs are counted likewise. A percentage is null where the mean size is within the margin. Agreement between methods doesn't show that they're right.", "quantities": [{"quantity": "the residual resistivity, in µΩ·cm", "methods_and_checks": ["The Kubo–Greenwood formula on plane-wave DFT in VASP, with our own extrapolation from an added scattering rate η to none, in three random supercells of about 200 sites, with their atoms at rest after relaxations by a learned potential and then PBEsol. The cells' scatter leaves a value unsure by several per cent or more, in all the methods alike, so close members' order is unsure. We didn't calculate whether a crystal would hold so much disorder. We compared about 680 of our results with about 3 defects for each 100 sites, in PBEsol, with the dilute limit by another method and program, which they needn't match exactly. In hosts with ample carriers, about 530 defects with no spin gave a median of 0.99 times that limit, with four fifths between 0.78 and 1.22 times, and all between 0.3 and 2.5. Another 70 weak scatterers, whose limit is under 5 µΩ·cm, gave 0.8 to 2.3 times, and 34 that were run with spin 0.2 to 1.9. In semimetals and other hosts with few carriers, 46 gave 0.1 to 3.3 times. That leaves out the cases that we call unresolved and ten whose guests lay in another place, and no larger amount was compared. The functionals share these errors, so their spread is no bound on them. This method narrowly passed its lab check on crystals. r²SCAN (or PBEsol, for three with moments) was off by a factor of 1.32 on average, where our limit for passing is 1.35, against the measured residual resistivities of 21 crystals with 2 to 26% of vacancies or solutes. It gave 0.6 to 1.3 times the measured value, but 3.5 times for one nitride whose perfect crystal is unstable. It put in the right order all ten pairs that differ only in amount, and whose measured values differ by over 20%. None had interstitials or exchanged atoms, and none was of NiAl, TiN, Ru, Mo, Rh or Ir."], "members": [{"member": "2.9 for each 100 of all its sites, which is 9% of its Cu sites", "r²SCAN": 12.3, "PBEsol": 11.7, "LDA": 11.5}, {"member": "11.9 for each 100 of all its sites, which is 36% of its Cu sites", "r²SCAN": 32.5, "PBEsol": 31.4, "LDA": 30.9}], "agreement": {"margin": 2.0, "all methods": {"on_each_member's_sign": {"agree": 2, "disagree": 0}, "on_each_pair's_order": {"agree": 1, "disagree": 0}}, "PBEsol against r²SCAN": {"on_each_member's_sign": {"agree": 2, "disagree": 0}, "on_each_pair's_order": {"agree": 1, "disagree": 0}, "mean_difference": -0.85, "mean_absolute_difference_as_percent_of_the_mean_size": 3.8, "mean_absolute_difference_in_changes_between_members_as_percent_of_their_mean_size": 2.5}, "LDA against r²SCAN": {"on_each_member's_sign": {"agree": 2, "disagree": 0}, "on_each_pair's_order": {"agree": 1, "disagree": 0}, "mean_difference": -1.2, "mean_absolute_difference_as_percent_of_the_mean_size": 5.4, "mean_absolute_difference_in_changes_between_members_as_percent_of_their_mean_size": 4.0}}}]}